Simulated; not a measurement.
{"formula": "LaTa2Ru2", "space_group": "I4/mmm", "property": "electric field gradients and quadrupole couplings", "method": {"name": "r²SCAN", "program": "dft", "known_error": "In our tests on 74 crystals, 83 quadrupole couplings of various elements lay typically 10% from the measured ones, and within 25% four times in five, though small ones can be far off."}, "notes": ["The gradients are for atoms at rest. Vzz is the tensor's principal value of largest size. A coupling is the size of eQVzz/h, for the isotope's tabulated quadrupole moment Q (Stone, IAEA, INDC(NDS)-0833, 2021).", "Spin–orbit coupling is left out, which can move the gradients at and beside Ta. In our tests it moved some heavy elements' by next to nothing, and Bi's in Bi₂Se₃ by over half."], "caution": "Some of these results are doubtful; see the notes after them.", "values": {"sites": {"La": {"Vzz_1e21_V_per_m2": 3.29, "asymmetry": 0.0, "Vzz_axis": "along c", "isotope": "139La", "quadrupole_coupling_size_MHz": 16.4, "highest_NQR_line_MHz": 3.51}, "Ta": {"Vzz_1e21_V_per_m2": 26.4, "asymmetry": 0.0, "isotope": "181Ta", "quadrupole_coupling_size_MHz": 2024, "highest_NQR_line_MHz": 434}, "Ru": {"Vzz_1e21_V_per_m2": -9.41, "asymmetry": 0.0, "isotope": "101Ru", "quadrupole_coupling_size_MHz": 105, "highest_NQR_line_MHz": 31.4}}}, "structure": {"cell": {"a": 4.382, "c": 10.87}, "sites": [["La", "2a", 0, 0, 0], ["Ta", "4d", 0, 0.5, 0.25], ["Ru", "4e", 0, 0, 0.3751]], "relaxed_in": "r²SCAN", "starting_structure": "a calculated one from the Open Quantum Materials Database"}, "ground_state": {"method": "r²SCAN", "program": "dft", "energy_above_hull_meV_per_atom": 86, "magnetic_order": "none"}, "notes_on_the_results": {"notes": ["At Ta and Ru, a coarser mesh of k-points may change the gradient by up to a quarter, or by 0.04 × 10²¹ V/m² where it is small."]}, "run_times": {"this_property": ["r²SCAN single point with electric field gradients, 2 runs (5 atoms): 19 s (1,944 k-points) and 32 s (4,000 k-points) on 4 vCPUs (AMD EPYC)."]}}